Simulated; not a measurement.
{"material": "amorphous SiO₂/largely crystalline HfO₂ with an oxide layer of 50% Ca and 50% V", "family": "dipole layers between amorphous silica and largely crystalline hafnia", "design": {"dopant": "V", "codopant": "Ca", "share": 50}, "added_cations_1e14_per_cm2": {"Ca": 3.63, "V": 3.63}, "method": "Learned potentials made this structure. NEP89 quenched the two films, and PET-MAD relaxed them, and then, with every mass set to 25 u, melted the middle of the stack at 5000 K, held it at 3200 K for 4.5 ps, cooled it to 1400 K in 9 ps and then to 100 K, and relaxed it. r²SCAN at 500 eV (PAW, Γ point, dipole correction) then relaxed it for up to 12 steps, towards 0.12 eV/Å. Atoms tagged 0 stayed where the potentials put them, and those tagged 2 moved as one body. The undoped stacks' and crystalline oxides' values were calculated beforehand in the DFT code, with the same PAW files. A threshold shift is the vacuum step of a blank, which is the same stack with a layer of HfO₂, less this stack's.", "check_against_measurements": "This method missed its check: for six elements, differences between mean shifts were 0.32 V off, where 0.25 was allowed and predicting no change gives 0.44. That supports a large change's direction, and not its size. The other quantities are unchecked. No measured shift was compared for Ca. No measured shift was compared for V.", "limits": "There is no silicon channel, gate metal or fixed charge, and the layer was put at the interface by hand. The potentials have no explicit long-range electrostatics. PET-MAD's energies favour large dipoles more than r²SCAN's do, so it probably exaggerates differences between layers. The slab's free faces can set its gap. The melt's height is fixed by an assumed volume for each oxide, which the added thickness mostly repeats.", "note": "This is one small glass. Its step scatters from glass to glass by 0.6 to 1.2 V, depending on the layer, so only the mean of many is a prediction. A state's shares are as the DFT code divides it among the atoms, and another division would give other shares.", "zero_of_the_shifts": "The blank only adds HfO₂ to HfO₂, which should shift nothing, yet its vacuum step lies 0.26 ± 0.05 V from that of the stack with no layer, for an unknown cause. So the zero of these shifts is unsure by about that much, and those from the blank were mostly more negative than the measured ones.", "threshold_shift_of_all_cells_V": {"mean": -0.454, "standard_error": 0.074, "cells": 126, "mean_from_the_stack_with_no_layer": -0.197}, "r2SCAN": {"vacuum_step_hafnia_less_silica_eV": -0.498, "slab_gap_eV": 1.885, "highest_filled_state_shares": {"O": 0.95, "Si": 0.03, "Hf": 0.0, "V": 0.01, "Ca": 0.01}, "lowest_empty_state_shares": {"O": 0.24, "Si": 0.0, "Hf": 0.04, "V": 0.72, "Ca": 0.0}, "threshold_shift_V": -0.276, "largest_force_left_eV_per_angstrom": 0.079, "dopants": {"Ca": {"effective_coordination_number": 5.31, "oxygen_bond_angstrom": 2.344, "share_of_its_oxygens_on_Si": 0.41, "share_of_its_oxygens_on_Hf": 0.35}, "V": {"effective_coordination_number": 3.92, "oxygen_bond_angstrom": 1.72, "share_of_its_oxygens_on_Si": 0.18, "share_of_its_oxygens_on_Hf": 0.59}}, "Si_O_Si_bridges": 45, "oxygens_on_one_Si": 6, "O_O_bonds": 0}, "structure_from_the_learned_potentials": {"cell_angstrom": [10.5, 10.5, 29.0], "elements": "O O O O O O Si O O O O Si O Si O O O O O O Si Si O O O Si O O Si Si O O Si O O O Si Si O O O Si O Si O Si O O O O O Si Si Si O O Si Si O Si O Si O Si O O O Si O O O Si O O O Hf O O O Hf Hf Hf O O O Hf Hf O O O O O O O O O O O Hf O O Hf O Hf O Hf O O Hf Hf O O Hf O O Hf Hf Hf O O O O O Hf Hf Hf O O O O O O Hf O O O Hf Hf O O Hf Hf O O O O V O O O O O O O V O Ca V O Ca O Ca Ca V O O", "tags": "1000110101101101010001000110101111010011010010111001100011011011001000101211222212112122121222211111122121122121211221122221211112122112111222121111111111111111111111", "positions_angstrom": [[0.975, 5.634, 12.906], [0.661, 9.747, 8.053], [6.392, 0.08, 5.788], [7.056, 6.276, 7.678], [9.263, 1.444, 11.705], [6.745, 4.419, 9.717], [3.548, 4.322, 8.3], [1.21, 0.498, 12.418], [1.014, 5.761, 5.43], [1.684, 9.26, 10.499], [5.874, 8.257, 12.874], [2.032, 4.522, 5.729], [3.981, 6.98, 11.586], [6.671, 9.206, 9.796], [0.21, 8.219, 5.935], [8.62, 2.098, 9.326], [8.786, 9.761, 6.778], [3.85, 5.394, 9.473], [6.623, 9.384, 8.202], [3.448, 2.837, 8.947], [7.683, 5.137, 8.609], [4.629, 8.464, 11.829], [4.848, 4.446, 7.331], [6.923, 8.059, 5.853], [3.56, 4.6, 5.077], [10.294, 6.285, 9.467], [5.4, 4.825, 11.765], [0.083, 6.417, 7.842], [1.527, 10.329, 9.306], [8.781, 2.547, 7.802], [7.522, 7.931, 10.284], [2.914, 4.511, 11.694], [1.85, 9.509, 12.102], [3.453, 9.423, 12.414], [0.452, 0.403, 5.675], [0.704, 3.15, 11.827], [10.4, 6.648, 6.232], [6.131, 1.59, 6.356], [0.875, 5.3, 10.206], [8.379, 6.687, 12.558], [1.228, 3.154, 5.28], [1.321, 4.652, 11.637], [7.602, 1.926, 6.915], [0.953, 1.858, 6.241], [10.086, 7.568, 10.461], [5.069, 4.354, 5.724], [8.837, 5.638, 9.616], [5.183, 9.065, 10.429], [9.246, 2.691, 15.082], [2.431, 1.623, 6.851], [10.278, 2.245, 7.295], [0.389, 1.572, 11.487], [8.0, 1.457, 10.662], [3.51, 1.493, 8.043], [5.62, 2.829, 5.404], [5.017, 1.381, 7.509], [8.729, 7.729, 11.409], [6.771, 4.036, 11.323], [8.871, 6.285, 5.745], [4.062, 5.448, 11.077], [0.804, 1.159, 9.953], [7.275, 6.494, 6.086], [7.709, 4.238, 12.609], [1.217, 7.022, 13.878], [2.263, 4.556, 7.341], [8.531, 4.134, 7.671], [7.354, 0.046, 10.361], [10.399, 9.663, 6.608], [6.222, 5.468, 5.332], [3.064, 0.186, 8.852], [1.1, 8.341, 12.92], [7.186, 9.444, 6.667], [7.503, 9.207, 20.296], [3.99, 10.244, 23.91], [2.649, 9.667, 18.935], [9.121, 7.914, 19.744], [9.227, 2.598, 21.909], [7.487, 7.804, 23.865], [7.493, 10.247, 23.913], [5.738, 3.845, 23.493], [5.749, 2.699, 19.784], [7.489, 1.187, 22.388], [0.903, 7.206, 17.796], [7.462, 1.423, 20.329], [3.988, 2.551, 23.86], [10.086, 2.421, 16.767], [3.993, 6.431, 22.387], [9.24, 0.067, 22.099], [0.382, 6.651, 20.249], [3.987, 4.994, 23.918], [0.388, 9.202, 19.662], [2.233, 2.591, 21.908], [0.493, 4.991, 23.923], [9.235, 7.845, 21.907], [5.742, 0.068, 22.096], [3.412, 7.261, 17.603], [0.859, 3.907, 16.821], [5.728, 3.942, 17.631], [2.328, 3.087, 19.851], [5.154, 7.365, 15.546], [5.882, 1.377, 18.25], [5.742, 9.096, 23.485], [5.736, 2.595, 21.905], [4.192, 5.454, 18.291], [7.488, 4.996, 23.922], [9.007, 2.828, 19.758], [4.075, 1.461, 20.25], [0.483, 2.549, 23.863], [9.237, 3.846, 23.497], [5.891, 7.853, 19.821], [5.741, 5.316, 22.103], [0.519, 1.294, 20.181], [7.49, 6.434, 22.393], [4.0, 6.917, 20.098], [5.506, 9.456, 18.63], [2.244, 9.093, 23.486], [0.494, 6.428, 22.39], [7.392, 0.002, 18.783], [0.35, 3.787, 19.769], [2.249, 7.84, 21.901], [7.482, 2.553, 23.866], [3.997, 7.802, 23.858], [9.241, 5.319, 22.11], [2.011, 7.663, 19.391], [3.99, 1.182, 22.385], [0.345, 5.261, 18.235], [7.375, 3.969, 19.689], [7.524, 6.708, 20.328], [2.389, 1.687, 18.426], [0.498, 7.799, 23.857], [8.62, 9.1, 18.08], [2.241, 5.313, 22.1], [9.241, 9.098, 23.49], [3.745, 9.602, 16.348], [9.024, 6.444, 18.224], [0.491, 10.24, 23.916], [7.508, 5.207, 17.686], [4.075, 0.417, 17.972], [4.199, 4.009, 19.787], [2.238, 0.065, 22.097], [0.489, 1.181, 22.39], [2.239, 3.845, 23.493], [4.16, 1.847, 16.372], [5.742, 7.844, 21.901], [0.014, 6.804, 14.876], [2.261, 5.16, 18.954], [4.766, 3.411, 16.185], [8.826, 1.493, 18.222], [9.123, 3.908, 17.862], [3.619, 4.635, 16.443], [8.732, 9.177, 12.228], [0.465, 0.406, 17.393], [7.889, 8.606, 14.873], [5.657, 3.632, 14.778], [7.4, 9.178, 13.416], [2.61, 7.253, 14.701], [9.369, 5.02, 14.096], [3.697, 7.92, 16.0], [6.791, 2.376, 11.268], [7.399, 2.35, 13.878], [7.754, 5.523, 15.784], [9.493, 7.942, 16.415], [6.412, 6.072, 13.968], [1.087, 0.164, 18.937], [6.925, 0.234, 13.599], [5.982, 6.472, 18.293]]}, "structure_after_r2SCAN": {"cell_angstrom": [10.5, 10.5, 29.0], "elements": "O O O O O O Si O O O O Si O Si O O O O O O Si Si O O O Si O O Si Si O O Si O O O Si Si O O O Si O Si O Si O O O O O Si Si Si O O Si Si O Si O Si O Si O O O Si O O O Si O O O Hf O O O Hf Hf Hf O O O Hf Hf O O O O O O O O O O O Hf O O Hf O Hf O Hf O O Hf Hf O O Hf O O Hf Hf Hf O O O O O Hf Hf Hf O O O O O O Hf O O O Hf Hf O O Hf Hf O O O O V O O O O O O O V O Ca V O Ca O Ca Ca V O O", "tags": "1000110101101101010001000110101111010011010010111001100011011011001000101211222212112122121222211111122121122121211221122221211112122112111222121111111111111111111111", "positions_angstrom": [[0.882, 5.618, 12.76], [0.661, 9.747, 8.053], [6.392, 0.08, 5.788], [7.056, 6.276, 7.678], [9.213, 1.403, 11.659], [6.703, 4.377, 9.634], [3.548, 4.322, 8.3], [1.15, 0.486, 12.397], [1.014, 5.761, 5.43], [1.653, 9.249, 10.465], [5.841, 8.306, 12.753], [2.032, 4.522, 5.729], [3.915, 6.968, 11.571], [6.618, 9.18, 9.785], [0.21, 8.219, 5.935], [8.588, 2.06, 9.307], [8.786, 9.761, 6.778], [3.812, 5.424, 9.444], [6.623, 9.384, 8.202], [3.448, 2.837, 8.947], [7.683, 5.137, 8.609], [4.556, 8.46, 11.766], [4.848, 4.446, 7.331], [6.923, 8.059, 5.853], [3.56, 4.6, 5.077], [10.277, 6.266, 9.449], [5.375, 4.834, 11.671], [0.083, 6.417, 7.842], [1.524, 10.335, 9.292], [8.781, 2.547, 7.802], [7.49, 7.91, 10.237], [2.878, 4.476, 11.648], [1.782, 9.502, 12.064], [3.384, 9.404, 12.382], [0.452, 0.403, 5.675], [0.65, 3.123, 11.774], [10.4, 6.648, 6.232], [6.131, 1.59, 6.356], [0.866, 5.251, 10.12], [8.334, 6.659, 12.477], [1.228, 3.154, 5.28], [1.283, 4.605, 11.555], [7.602, 1.926, 6.915], [0.953, 1.858, 6.241], [10.068, 7.559, 10.418], [5.069, 4.354, 5.724], [8.823, 5.613, 9.632], [5.1, 9.02, 10.344], [9.227, 2.506, 14.709], [2.431, 1.623, 6.851], [10.278, 2.245, 7.295], [0.331, 1.55, 11.453], [7.942, 1.427, 10.636], [3.51, 1.493, 8.043], [5.62, 2.829, 5.404], [5.017, 1.381, 7.509], [8.701, 7.714, 11.358], [6.716, 3.995, 11.228], [8.871, 6.285, 5.745], [4.01, 5.445, 11.049], [0.79, 1.158, 9.929], [7.275, 6.494, 6.086], [7.699, 4.204, 12.46], [1.088, 6.978, 13.723], [2.263, 4.556, 7.341], [8.531, 4.134, 7.671], [7.274, 0.017, 10.387], [10.399, 9.663, 6.608], [6.222, 5.468, 5.332], [3.064, 0.186, 8.852], [0.968, 8.351, 12.838], [7.186, 9.444, 6.667], [7.276, 9.164, 19.804], [3.764, 10.212, 23.395], [2.418, 9.684, 18.514], [8.904, 7.859, 19.246], [9.0, 2.566, 21.394], [7.26, 7.772, 23.35], [7.266, 10.215, 23.398], [5.511, 3.814, 22.978], [5.55, 2.676, 19.258], [7.263, 1.155, 21.873], [0.782, 7.258, 17.374], [7.239, 1.39, 19.811], [3.761, 2.52, 23.345], [10.065, 2.358, 16.366], [3.766, 6.4, 21.872], [9.013, 0.036, 21.584], [0.172, 6.629, 19.758], [3.76, 4.963, 23.403], [0.166, 9.176, 19.222], [2.006, 2.56, 21.393], [0.266, 4.959, 23.408], [9.008, 7.814, 21.392], [5.515, 0.037, 21.581], [3.276, 7.296, 17.244], [0.621, 4.024, 16.191], [5.469, 3.894, 17.183], [2.111, 3.1, 19.359], [5.078, 7.388, 15.236], [5.698, 1.359, 17.711], [5.516, 9.065, 22.97], [5.509, 2.563, 21.39], [3.991, 5.428, 17.855], [7.261, 4.964, 23.407], [8.839, 2.764, 19.25], [3.853, 1.419, 19.657], [0.256, 2.517, 23.348], [9.01, 3.814, 22.982], [5.675, 7.833, 19.317], [5.515, 5.284, 21.588], [0.232, 1.255, 19.683], [7.263, 6.403, 21.878], [3.794, 6.873, 19.656], [5.272, 9.451, 18.171], [2.017, 9.062, 22.97], [0.267, 6.397, 21.875], [7.178, -0.04, 18.288], [0.161, 3.764, 19.244], [2.022, 7.809, 21.386], [7.256, 2.521, 23.35], [3.77, 7.77, 23.343], [9.014, 5.287, 21.595], [1.836, 7.668, 18.994], [3.763, 1.151, 21.87], [0.164, 5.284, 17.688], [7.182, 3.917, 19.163], [7.315, 6.65, 19.797], [2.03, 1.699, 17.915], [0.271, 7.768, 23.342], [8.414, 9.058, 17.626], [2.014, 5.282, 21.585], [9.014, 9.066, 22.975], [3.548, 9.626, 15.925], [8.873, 6.437, 17.688], [0.264, 10.209, 23.401], [7.351, 5.167, 17.326], [3.853, 0.447, 17.542], [3.997, 3.988, 19.35], [2.011, 0.034, 21.582], [0.262, 1.149, 21.875], [2.012, 3.813, 22.978], [3.843, 1.882, 15.972], [5.516, 7.812, 21.386], [-0.11, 6.787, 14.729], [2.054, 5.119, 18.462], [4.483, 3.43, 15.742], [8.679, 1.426, 17.732], [8.986, 3.844, 17.405], [3.388, 4.704, 16.002], [8.704, 9.158, 12.177], [0.265, 0.194, 16.867], [7.837, 8.488, 14.759], [5.351, 3.607, 14.33], [7.362, 9.174, 13.359], [2.525, 7.161, 14.448], [9.351, 4.918, 14.003], [3.607, 7.931, 15.658], [6.702, 2.337, 11.196], [7.225, 2.401, 13.802], [7.518, 5.15, 15.403], [9.797, 8.434, 16.057], [6.373, 6.049, 13.717], [0.845, 0.108, 18.467], [6.944, 0.232, 13.651], [5.776, 6.433, 17.82]]}, "run_times": ["melt and quench of 2 cells with the learned potential PET-MAD, 64 runs (166 atoms): 2,355 to 5,177 s each on 4 vCPUs (AMD EPYC, Intel Xeon).", "r²SCAN relaxation, 128 runs (166 atoms): 123 to 894 s each on 16 vCPUs (AMD EPYC, Intel Xeon).", "HSE06 single point, 4 runs (166 atoms): 862 to 1,132 s each on 16 vCPUs (Intel Xeon)."]}